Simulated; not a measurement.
{"formula": "Hf4PdZn3", "space_group": "P4/mmm", "property": "magnetic moments under pressure", "method": {"name": "r²SCAN, from cells of slightly less and more volume with the shape and atoms relaxed, at 0 K", "program": "dft", "known_error": "In our tests of r²SCAN on three strongly magnetic metals, the net moment's fall with pressure was within 12% of the measured one in two of them, but three times too small in YFe₂, and in 29 crystals whose d ln m/d ln V was 1 or more, another meta-GGA found no magnetic order in half, and typically differed by a factor of two in the rest."}, "notes": ["The values leave out spin–orbit coupling."], "caution": "The crystal's structure or ground state is in some doubt; see the notes after the results.", "structure": {"cell": {"a": 3.299, "c": 13.059}, "sites": [["Hf", "2g", 0, 0, 0.1261], ["Hf", "2g", 0, 0, 0.3758], ["Pd", "1c", 0.5, 0.5, 0], ["Zn", "1d", 0.5, 0.5, 0.5], ["Zn", "2h", 0.5, 0.5, 0.252]], "relaxed_in": "r²SCAN", "starting_structure": "a calculated one from the Alexandria database"}, "values": {"log_moment_slope_with_log_volume": 2.38, "hydrostatic_bulk_modulus_GPa": 132}, "ground_state": {"method": "r²SCAN", "program": "dft", "energy_above_hull_meV_per_atom": 50, "magnetic_order": "ferromagnetic", "kind_of_order_is_decided_in_this_method": false}, "notes_on_the_results": {"notes": ["With 2% less and more volume (steps of 0.02 in ln V), and the shape and atoms relaxed, in the same magnetic order, the pressure changes by +2.74 and −2.53 GPa, which is a bulk modulus of 132 GPa. Each 1% of volume changes a by 0.35% and c by 0.29%.", "The integral of the spin density's size, which is 0.09 μB per atom, changes by −4.96% when squeezed and by +4.55% when stretched, so d ln m/d ln V is 2.38. The net moment changes by −0.025 and +0.021 μB per formula unit.", "The remaining notes are on the crystal's structure and ground state.", "The magnetic order is undecided, since the lowest states are too close to rank with confidence. DFT often gives a metal weak moments that the real one lacks, so this one's may not be real."]}, "run_times": {"this_property": ["r²SCAN relaxation in a fixed cell, 5 runs (8 atoms, 676 k-points, spin-polarised): from 15 s (1 step) to 25 s (3 steps) on 16 vCPUs (AMD EPYC), summing to 1.7 min."]}}